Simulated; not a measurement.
{"formula": "Ru4ZnAl5", "space_group": "P4/mmm", "property": "orbital make-up of the electronic states", "method": {"name": "r²SCAN, with Löwdin's projections of the states", "program": "our DFT code", "known_error": "In our tests on 61 crystals, our DFT code and VASP agreed within 0.05 eV on a centre and 1 point on a share nine times in ten, but another choice of orbitals often changes a share by 10 to 60% of itself, and typically moves a centre by 0.1 eV, or by 0.3 for an early metal's d and 0.7 for a metal's p."}, "notes": ["Our DFT code projects the states on free atoms' orbitals, made orthogonal by Löwdin's method, and our own script averages over energy, so counts and shares are approximate.", "A shell's centre is the mean energy of the middle 80% of its filled states, over all its element's atoms, and its marks are the means around their 10% and 90% points. Its count includes its share of the bonds, so a formally empty shell has one too.", "In our tests against measurement (in arXiv:1505.05245 and arXiv:2007.11150), r²SCAN put the d states of Zn and Cd 1.6 to 3.2 eV too high.", "Energies are from the Fermi level, and states are counted down to −12 eV, or −17 for Zn 3d and Al 3p. A shell may have gaps between its marks, so its centre is a mean and needn't be a level. Weight in a distant band can pull a mark far out, and the centre too.", "Densities of states are of both spins, and are converged to about 5%, except beside narrow peaks and in dips. Those at the Fermi level are averaged over about 0.1 eV, so beside a steep edge they take in its tail.", "The rest of the states lies in shells that aren't named, such as most elements' outer s, or in no orbital, as between the atoms. Most metals' empty p shells aren't projected on, so their neighbours' counts and shares take in part of that weight."], "structure": {"cell": {"a": 3.053, "c": 14.488}, "sites": [["Ru", "2g", 0, 0, 0.193], ["Ru", "2g", 0, 0, 0.3984], ["Zn", "1a", 0, 0, 0], ["Al", "1d", 0.5, 0.5, 0.5], ["Al", "2h", 0.5, 0.5, 0.1079], ["Al", "2h", 0.5, 0.5, 0.3]], "relaxed_in": "r²SCAN", "starting_structure": "a calculated one from the Alexandria database"}, "values": {"filled_shells": {"Ru 4d": {"electrons_per_atom": 7.6, "centre_eV": -2.21, "lower_mark_eV": -4.8, "upper_mark_eV": -0.5}, "Zn 3d": {"electrons_per_atom": 9.9, "centre_eV": -8.07, "lower_mark_eV": -8.5, "upper_mark_eV": -7.5}, "Al 3p": {"electrons_per_atom": 2.1, "centre_eV": -3.9, "lower_mark_eV": -7.7, "upper_mark_eV": -1.0}}, "states_at_the_fermi_level_per_eV_per_atom": 0.58, "mean_states_per_eV_per_atom_in_ranges_from_the_fermi_level": {"−1.5 to 0 eV": 0.92, "−0.3 to 0 eV": 0.61, "0 to 0.3 eV": 0.45, "0 to 1.5 eV": 0.22}, "shares_at_the_fermi_level_percent": {"Ru 4d": 74, "Al 3p": 17, "the rest": 9}, "states_at_the_fermi_level_per_eV_per_atom_of_its_element": {"Ru 4d": 1.08, "Zn 3d": 0.025, "Al 3p": 0.2}}, "ground_state": {"method": "r²SCAN", "program": "our DFT code", "energy_above_hull_meV_per_atom": 72, "magnetic_order": "none"}, "notes_on_the_results": {"notes": ["Within 1.5 eV of the Fermi level the density of states, per eV and atom and averaged over about 0.1 eV, is highest (1.22) at −1.00 eV. It stays above half of that from −2.23 to −0.08 eV, which reaches beyond those 1.5 eV. Within 1.5 eV of the Fermi level it is lowest (0.098) at +1.20 eV."]}, "run_times": {"this_property": ["Our DFT code, r²SCAN single point with density of states (10 atoms, 432 k-points, 2,205-point k-mesh for the density of states): 11 s on 16 vCPUs (AMD EPYC)."]}}